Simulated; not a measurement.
{"formula": "Fr2Li2HfTe4", "space_group": "C222", "property": "relaxed structure and formation energy", "method": {"name": "r²SCAN+rVV10", "program": "dft", "known_error": "On compounds with a large volume per atom in our tests, it missed measured formation enthalpies by 0.06 eV per atom and volumes by 1.7% on average."}, "notes": ["A learned potential took the relaxation's first steps, and DFT finished it. No distortion of lower symmetry was looked for, except any that an order of spins or orbitals brings, so the crystal may be unstable against one.", "The values with spin–orbit coupling rest on a further run, with no atom moved. All the others leave it out.", "The hull is built from a list of measured and predicted phases of these elements, in the same method. Most of those were relaxed by a learned potential and then loosely by DFT, which in a few left the potential's cell as it was.", "A label such as Li1 counts that element's sites, in the structure's order.", "Our list of phases has no other structure of this formula, so none was compared.", "Nearly all the compounds of Fr from which the hull is built are copies of like elements' compounds, so a missing competing phase is likelier than usual.", "Francium has no stable isotope, so this crystal is radioactive.", "The gap in r²SCAN+rVV10 is typically 20 to 30% too narrow, by our tests."], "values": {"formation_energy_eV_per_atom": -1.198, "energy_above_hull_meV_per_atom": 0, "band_gap_eV": 2.2, "gap_is_direct": false, "least_direct_gap_eV": 2.32, "density_g_per_cm3": 5.57, "volume_Å3_per_atom": 38.03, "magnetic_order": "none", "formation_energy_with_spin_orbit_eV_per_atom": -1.196, "band_gap_with_spin_orbit_eV": 2.15, "least_direct_gap_with_spin_orbit_eV": 2.28, "dimensions_of_bonding": 3, "is_polar": false, "nearest_neighbours_Å": {"Hf–Te": 2.72, "Li–Te": 2.81, "Fr–Te": 4.0}, "neighbours": {"Fr": "8 Te (2 at 4.00, 4 at 4.06 and 2 at 4.13 Å) [FrTe₈ cube]", "Li1": "4 Te at 2.81 Å and 2 Hf at 3.37 Å [LiTe₄ tetrahedron, angles 102 to 115°]", "Li2": "4 Te at 2.83 Å and 2 Hf at 3.36 Å [LiTe₄ tetrahedron, angles 102 to 116°]", "Hf": "4 Te at 2.72 Å and 4 Li (2 at 3.36 and 2 at 3.37 Å) [HfTe₄ tetrahedron]", "Te": "1 Hf at 2.72 Å, 2 Li at 2.81 and 2.83 Å and 4 Fr (1 at 4.00, 2 at 4.06 and 1 at 4.13 Å)"}, "lowest_mixture_of_other_formulas": [{"formula": "Fr2HfTe3", "space_group": "Cmcm", "share_of_atoms": 0.667, "formation_energy_eV_per_atom": -1.187, "structure_is_by_analogy": true}, {"formula": "Li2Te", "space_group": "Fm-3m", "share_of_atoms": 0.333, "formation_energy_eV_per_atom": -1.178, "structure_is_from": "the Materials Project"}], "energy_above_that_mixture_meV_per_atom": -14}, "structure": {"cell": {"a": 6.733, "b": 15.111, "c": 6.728}, "sites": [["Fr", "4k", 0.25, 0.25, 0.2642], ["Li", "2a", 0, 0, 0], ["Li", "2c", 0.5, 0, 0.5], ["Hf", "2b", 0, 0.5, 0], ["Te", "8l", 0.2383, 0.4003, 0.7635]], "relaxed_in": "r²SCAN+rVV10", "before_relaxation": {"source": "a guess, made by putting other elements into another crystal's structure, with its cell estimated from like compounds, by learned potentials and a fit to DFT's volumes", "space_group": "C222", "cell": {"a": 6.811, "b": 15.119, "c": 6.796}, "sites": [["Fr", "4k", 0.25, 0.25, 0.26], ["Li", "2a", 0, 0, 0], ["Li", "2c", 0.5, 0, 0.5], ["Hf", "2b", 0, 0.5, 0], ["Te", "8l", 0.2375, 0.3989, 0.7639]]}}, "notes_on_the_results": {"notes": ["Through its 4 Te, each Li shares edges with 2 Hf, and corners with 4 Li (Li–Te–Li 115°). Through its 4 Te, Hf shares edges with 4 Li. That count leaves out Fr.", "The formation energy is relative to bcc Fr (a calculated form, as the solid has never been made), bcc Li, hcp Hf and trigonal Te.", "The relaxed crystal is itself among the listed phases, one built by analogy with a form of Cs₂Li₂HfTe₄.", "No moments survive from a start with parallel spins.", "The band gap is indirect, from the zone-boundary point k = (0, 0, 0.5) to the zone-boundary point k = (0, 1, 0). The least direct gap lies at the zone-boundary point k = (0, 0, 0.5). Here k is in the reciprocal axes of the conventional cell."]}, "run_times": {"relaxation_and_ground_state": ["The learned potential PET-MAD, first guess at the structure, which DFT may not use (9 atoms): 8 s on 4 vCPUs (AMD EPYC).", "r²SCAN+rVV10 single point, 2 runs (9 atoms): 43 s (16 k-points) and 2.6 min (36 k-points, spin-polarised) on 4 vCPUs (Intel Xeon).", "r²SCAN+rVV10 relaxation (9 atoms, 36 k-points, 7 steps): 5.7 min on 4 vCPUs (Intel Xeon).", "r²SCAN+rVV10 relaxation (9 atoms, 120 k-points, 2 steps): 46 s on 16 vCPUs (Intel Xeon).", "r²SCAN+rVV10 single point with band energies (9 atoms, 36 k-points, bands at 52 k-points): 44 s on 16 vCPUs (Intel Xeon).", "r²SCAN+rVV10 single point with band energies, 2 runs (9 atoms, 36 k-points): 63 s (bands at 8 k-points) and 74 s (bands at 16 k-points) on 4 vCPUs (Intel Xeon).", "r²SCAN+rVV10+SOC single point with band energies (9 atoms, 16 k-points, bands at 10 k-points): 24 s on 16 vCPUs (AMD EPYC).", "Together these used 76 vCPU-minutes."]}}